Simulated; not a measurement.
{"material": "amorphous P₁₄Se₈₆", "family": "selector and phase-change alloys", "design": {"base": "Se", "second": "P", "second_percent": 14, "third": null, "third_percent": 0, "fourth": null, "fourth_percent": 0}, "nominal_atomic_percent": {"P": 14.0, "Se": 86.0}, "method": "One cell of this glass, which learned potentials quenched from the melt and DFT then relaxed. One cell's values scatter about the glass's. The melts were cooled under a load, which was chosen to bring six trial glasses near their measured densities. So fast a quench leaves more disorder than a real glass has, and the composition may really crystallise or unmix. The cells were relaxed in r²SCAN+rVV10 at one k-point, without spin, first by VASP and then more tightly by our DFT code, which moved this cell's atoms by up to 0.58 Å. The density, the neighbours, the spectrum and HSE06's levels are our DFT code's, of the cells as it left them. The moduli, the formation energy and any dielectric constant are VASP's, of the cells as VASP had left them. A cell counts as relaxed if no force is over 0.15 eV/Å. A learned potential proposes how the ions follow a strain or a field, and directions in which it slides are pinned. That can leave one cell's modulus a fifth too high. The moduli are Voigt's averages, an upper bound. Neighbours are counted within 0.4 Å of the sum of their covalent radii but not across four-membered rings, and their means are over the atoms. The mean bond length averages each kind of bond's median. The formation energy is from the elements' crystals and molecules, whose runs had their own cutoff and k-meshes, with no correction. The electrons' responses are plain r²SCAN's. The spectrum is our DFT code's, of independent electrons on a 2×2×2 mesh, with the empty bands raised by HSE06's shift. Tauc's line is fitted where α is 100,000 to 400,000 per cm. The index is at 1550 nm, from that spectrum alone. The index leaves out the defects' absorption, below the Tauc gap or under 0.25 eV in r²SCAN. From that cut up to the foot of the range of Tauc's fit, or to 0.2 eV above the cut if that is higher, ε₂ is capped by a curve of Tauc's form, (1 − cut/E)², which is scaled to meet the spectrum there, so that ε₂ falls to zero with no step. That shape is a choice. The cut, and the share of ε₂ that the cap keeps, are the whole glass's. A nearly gapless cell's index can be a fifth from the others'. In plain r²SCAN this cell's gap is 0.30 eV at Γ, but 0.15 eV on the spectrum's mesh, so a gap at Γ overstates its band gap.", "check_against_measurements": {"summary": "Against measurements on chalcogenide films and glasses, this method's mean error, and its root-mean-square error in a change, were: density 3% low and 4% (32 cases, and 1 with no value); Young's modulus 14% low and 20% (32 cases); index 7% high and 11% (18 cases); dielectric constant κ 4% high and 24% (8 cases, and 2 with no value); Tauc gap 22% low and 29% (27 cases). Over amorphous materials of all sorts, they were 1% high and 2% for 50 bond lengths, and 1% high and 13% for 53 coordination numbers. Between like materials the Tauc gap did no better than predicting no change. There were too few cases to judge dielectric constant κ. No formation energy or thermal conductivity was compared. The check didn't have the cap on the spectrum, or our DFT code's relaxation, spectra and levels, so the errors with those are untested.", "properties": {"density": {"bar": "met", "least_change_taken_as_resolved": "10%"}, "Young's modulus": {"bar": "missed, with an error in a change of 20%, against a bar of 13% and 44% for predicting no change", "least_change_taken_as_resolved": "22%"}, "refractive index": {"bar": "missed, with an error in a change of 11%, against a bar of 3.5% and 22% for predicting no change", "least_change_taken_as_resolved": "13%"}, "mean bond length": {"bar": "missed, with an error in a change of 2.7% among films, against a bar of 2% and 22% for predicting no change", "least_change_taken_as_resolved": "4%"}, "mean coordination number": {"bar": "missed, with an error in a change of 13% (15% among films), against a bar of 10% and 69% for predicting no change", "least_change_taken_as_resolved": "17%"}}, "failed": {"Tauc gap, between like materials": "an error in a change of 29%, against a bar of 9% and 24% for predicting no change"}}, "atoms_in_the_cell": {"P": 14, "Se": 86}, "density_g_per_cm3": 4.11, "mean_coordination": 2.16, "mean_bond_length_angstrom": 2.332, "formation_energy_ev_per_atom": 0.07, "refractive_index": 2.807, "tauc_gap_ev": 1.317, "hse06_gap_between_levels_at_gamma_ev": 0.528, "failures": ["It gave no elastic constants. The learned potential, which proposes the ions' moves, kept sliding into other minima.", "It gave no response to a field. As VASP had left it, its ε∞ was very uneven or far too large, as a level in the gap can make it, and is left out."], "structure_from_the_learned_potential": {"cubic_cell_side_angstrom": 14.432, "positions_angstrom": {"P": [[0.784, 12.686, 9.54], [10.675, 4.154, 7.052], [10.893, 6.559, 13.927], [10.919, 4.473, 9.39], [12.654, 9.219, 12.048], [14.414, 3.179, 14.372], [12.685, 3.857, 13.026], [11.38, 3.54, 1.605], [7.124, 0.503, 1.927], [9.354, 11.673, 0.685], [8.269, 8.573, 12.673], [2.467, 3.701, 4.282], [7.976, 8.528, 6.437], [2.732, 3.253, 8.881]], "Se": [[13.663, 8.103, 3.17], [1.085, 4.467, 7.863], [7.718, 2.68, 1.579], [10.889, 2.781, 13.98], [13.25, 12.46, 0.382], [1.642, 8.693, 12.051], [9.849, 13.827, 0.536], [10.187, 1.947, 6.649], [10.9, 8.436, 10.827], [12.833, 7.833, 13.888], [5.818, 2.447, 8.713], [4.947, 7.079, 5.367], [8.596, 8.082, 4.228], [2.949, 8.48, 8.254], [2.629, 12.709, 3.504], [6.62, 9.871, 13.595], [7.265, 2.295, 5.277], [4.547, 14.275, 13.977], [2.186, 9.5, 1.61], [12.306, 0.917, 6.916], [12.044, 13.458, 2.139], [5.66, 12.829, 10.505], [10.297, 2.663, 3.192], [6.201, 9.954, 6.38], [13.131, 8.816, 7.167], [3.092, 13.846, 5.488], [11.093, 7.897, 6.792], [5.957, 6.778, 14.361], [4.099, 7.064, 12.96], [0.744, 9.835, 3.507], [4.826, 3.264, 4.702], [11.049, 2.395, 10.392], [11.198, 5.836, 1.68], [9.537, 10.197, 11.745], [0.947, 3.216, 5.894], [7.163, 0.25, 4.23], [4.806, 0.748, 1.685], [7.628, 12.003, 13.652], [13.81, 13.37, 3.935], [9.628, 9.792, 7.307], [5.69, 3.741, 10.674], [4.238, 9.538, 2.658], [13.073, 10.802, 5.607], [4.072, 6.601, 9.291], [2.024, 3.77, 10.958], [13.115, 11.723, 9.602], [3.94, 2.767, 11.916], [7.717, 1.1, 9.226], [5.243, 7.718, 10.939], [13.21, 2.463, 11.272], [14.265, 8.431, 10.579], [11.211, 10.42, 4.371], [1.197, 11.514, 7.586], [13.544, 2.925, 2.027], [11.054, 13.596, 12.148], [7.285, 11.523, 9.464], [11.931, 9.392, 2.289], [2.049, 12.361, 12.454], [8.287, 6.384, 8.404], [2.949, 10.513, 11.338], [13.153, 14.107, 13.163], [3.395, 12.121, 7.047], [5.822, 3.138, 0.126], [7.12, 11.986, 7.16], [11.713, 13.577, 9.841], [9.301, 8.038, 0.232], [2.696, 5.266, 1.13], [1.332, 1.627, 13.894], [8.364, 11.699, 2.806], [7.026, 0.184, 11.229], [8.529, 4.863, 6.607], [0.782, 5.321, 14.258], [7.411, 9.547, 2.873], [13.438, 1.037, 4.827], [1.959, 2.027, 3.045], [12.52, 5.77, 9.817], [12.279, 5.017, 6.019], [7.008, 4.879, 13.502], [8.844, 4.843, 10.172], [3.285, 12.289, 0.035], [5.135, 4.916, 6.351], [0.248, 0.408, 8.934], [1.944, 5.756, 3.301], [2.778, 7.622, 6.091], [2.531, 1.02, 8.547], [4.732, 11.89, 2.81]]}}, "structure_relaxed_by_dft": {"cubic_cell_side_angstrom": 14.292, "positions_angstrom": {"P": [[0.405, 12.408, 9.448], [10.166, 4.35, 7.066], [10.748, 6.495, 13.535], [10.428, 4.605, 9.409], [12.548, 9.036, 11.772], [14.228, 2.994, 14.174], [12.447, 3.715, 12.923], [11.258, 3.487, 1.527], [7.463, 0.789, 2.178], [9.647, 11.599, 1.386], [8.21, 8.849, 12.548], [2.37, 3.295, 4.236], [8.037, 8.664, 6.422], [2.301, 3.03, 8.827]], "Se": [[13.7, 7.616, 2.863], [0.577, 4.045, 7.717], [7.723, 3.051, 1.891], [10.729, 2.503, 13.855], [12.77, 11.81, 13.644], [1.677, 8.894, 11.875], [10.57, 13.66, 1.633], [9.773, 2.163, 6.546], [10.74, 8.357, 10.553], [12.863, 7.432, 13.418], [5.352, 2.329, 8.809], [4.746, 6.964, 5.544], [8.505, 7.809, 4.342], [2.883, 8.332, 8.452], [2.724, 12.327, 3.825], [6.907, 10.335, 13.727], [7.233, 2.438, 5.661], [4.857, 14.286, 13.994], [2.474, 9.047, 1.322], [12.342, 1.907, 6.552], [12.829, 12.936, 1.384], [6.001, 12.543, 10.621], [10.224, 2.85, 3.29], [6.097, 9.868, 6.434], [13.268, 8.607, 6.995], [3.298, 13.513, 5.738], [11.274, 7.908, 6.349], [6.044, 6.969, 0.047], [4.21, 7.319, 12.919], [1.149, 9.053, 3.335], [4.549, 3.065, 5.007], [10.673, 2.426, 10.209], [10.854, 5.73, 1.444], [9.574, 10.315, 11.476], [0.686, 2.783, 5.703], [7.379, 0.434, 4.493], [5.154, 0.698, 1.945], [8.233, 12.26, 13.98], [13.774, 13.354, 4.541], [9.692, 9.994, 7.014], [5.312, 3.654, 10.765], [4.45, 9.308, 2.533], [13.112, 11.012, 5.317], [3.992, 6.42, 9.442], [1.644, 3.824, 10.858], [12.612, 11.375, 9.202], [3.487, 2.79, 11.973], [7.479, 1.257, 9.127], [5.397, 7.619, 10.836], [12.878, 2.514, 10.983], [14.229, 8.465, 10.296], [11.416, 10.24, 3.951], [1.181, 11.242, 7.608], [13.384, 2.855, 2.026], [10.649, 13.643, 11.246], [7.569, 11.479, 9.267], [12.227, 9.212, 1.959], [2.248, 12.602, 12.208], [8.115, 6.955, 8.177], [3.008, 10.669, 11.119], [12.76, 13.724, 12.222], [3.438, 11.878, 7.43], [5.853, 3.292, 0.304], [6.917, 11.995, 7.018], [11.226, 13.213, 8.93], [9.517, 8.247, 0.065], [2.859, 4.746, 1.023], [1.133, 1.332, 13.698], [8.288, 11.59, 3.234], [7.161, 0.241, 11.182], [8.098, 5.188, 6.597], [0.906, 5.071, 14.06], [7.49, 9.4, 2.932], [11.954, 0.396, 4.776], [1.904, 1.671, 2.943], [12.139, 5.825, 9.706], [11.886, 5.097, 6.022], [6.99, 5.005, 13.467], [8.469, 5.14, 10.179], [3.406, 12.368, 14.27], [4.602, 4.821, 6.6], [14.12, 0.183, 8.618], [2.245, 5.361, 3.202], [2.627, 7.708, 6.212], [2.17, 0.787, 8.709], [4.72, 11.66, 2.755]]}}, "structure_as_vasp_had_left_it": {"cubic_cell_side_angstrom": 14.312, "positions_angstrom": {"P": [[0.465, 12.44, 9.497], [10.202, 4.26, 7.024], [10.858, 6.492, 13.617], [10.558, 4.526, 9.355], [12.646, 9.116, 11.816], [14.311, 3.013, 14.207], [12.566, 3.742, 12.914], [11.33, 3.487, 1.513], [7.358, 0.782, 2.096], [9.496, 11.543, 1.15], [8.269, 8.715, 12.517], [2.365, 3.366, 4.247], [7.965, 8.528, 6.471], [2.316, 3.064, 8.847]], "Se": [[13.7, 7.964, 3.028], [0.561, 4.031, 7.75], [7.758, 3.026, 1.81], [10.781, 2.607, 13.816], [12.85, 11.863, 13.806], [1.705, 8.819, 11.911], [10.268, 13.664, 1.378], [9.82, 2.07, 6.497], [10.829, 8.438, 10.628], [12.876, 7.626, 13.583], [5.376, 2.334, 8.773], [4.769, 6.983, 5.495], [8.513, 7.775, 4.352], [2.849, 8.324, 8.37], [2.815, 12.542, 3.825], [6.806, 10.099, 13.637], [7.253, 2.322, 5.644], [4.835, 0.019, 13.985], [2.378, 9.371, 1.352], [12.386, 1.842, 6.533], [12.568, 13.049, 1.47], [5.97, 12.622, 10.651], [10.274, 2.8, 3.232], [6.087, 9.821, 6.47], [13.186, 8.64, 7.078], [3.371, 13.59, 5.831], [11.207, 8.01, 6.336], [6.028, 6.952, 14.265], [4.144, 7.177, 12.89], [0.992, 9.625, 3.293], [4.569, 3.11, 4.933], [10.782, 2.376, 10.229], [11.083, 5.757, 1.496], [9.626, 10.313, 11.629], [0.718, 2.795, 5.718], [7.48, 0.373, 4.372], [5.053, 0.847, 1.872], [7.999, 12.121, 13.809], [13.917, 13.338, 4.618], [9.614, 9.887, 7.121], [5.358, 3.682, 10.716], [4.37, 9.414, 2.57], [13.092, 11.052, 5.413], [3.999, 6.417, 9.349], [1.684, 3.876, 10.882], [12.689, 11.41, 9.29], [3.548, 2.842, 11.967], [7.5, 1.242, 9.079], [5.311, 7.62, 10.819], [12.989, 2.485, 11.005], [14.268, 8.426, 10.338], [11.312, 10.444, 4.088], [1.194, 11.266, 7.64], [13.442, 2.816, 2.016], [10.753, 13.649, 11.407], [7.525, 11.447, 9.368], [12.044, 9.314, 2.081], [2.254, 12.515, 12.308], [8.152, 6.749, 8.317], [3.035, 10.613, 11.182], [12.893, 13.721, 12.328], [3.456, 11.874, 7.434], [5.891, 3.317, 0.226], [6.974, 11.92, 7.093], [11.272, 13.226, 9.075], [9.414, 8.082, 0.104], [2.832, 4.935, 1.1], [1.246, 1.39, 13.72], [8.208, 11.473, 3.049], [7.209, 0.268, 11.156], [8.091, 5.041, 6.666], [0.889, 5.131, 14.12], [7.416, 9.26, 2.913], [12.105, 0.385, 4.705], [1.917, 1.761, 2.925], [12.227, 5.786, 9.635], [11.878, 5.051, 5.979], [7.053, 5.014, 13.411], [8.589, 5.037, 10.192], [3.487, 12.351, 0.023], [4.671, 4.84, 6.556], [14.205, 0.191, 8.676], [2.112, 5.453, 3.272], [2.621, 7.678, 6.139], [2.227, 0.815, 8.785], [4.805, 11.736, 2.846]]}}, "run_times": ["melt and quench on a learned NEP in LAMMPS, and an anneal on PET-MAD-S 1.6, 6 runs (100 atoms): 734 to 847 s each on 4 vCPUs (AMD EPYC, Intel Xeon).", "r²SCAN+rVV10 relaxation in our DFT code, 6 runs (100 atoms): 146 to 280 s each on 8 vCPUs (AMD EPYC).", "r²SCAN optical spectrum and HSE06 levels in our DFT code, 6 runs (100 atoms): 108 to 188 s each on 16 vCPUs (AMD EPYC)."]}